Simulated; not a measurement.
{"formula": "ScWN3", "space_group": "P2_1/m", "property": "band gap under pressure", "method": {"name": "r²SCAN, from cells of slightly less and more volume with the shape and atoms relaxed, at 0 K", "program": "dft", "known_error": "In our tests of r²SCAN on nine mostly stiff crystals without moments, the gap's dE/d ln V was on average 1.0 eV from the measured one and its dE/dP 7 meV per GPa, though a soft crystal's error per GPa can be many times that."}, "notes": ["The slopes leave out spin–orbit coupling, which can change them.", "The remaining notes are on the crystal's structure and ground state.", "The gap in r²SCAN is typically 20 to 30% too narrow, by our tests."], "structure": {"cell": {"a": 5.319, "b": 3.466, "c": 7.907, "beta": 107.91}, "sites": [["Sc", "2e", 0.0291, 0.25, 0.3276], ["W", "2e", 0.4823, 0.25, 0.8165], ["N", "2e", 0.2062, 0.25, 0.606], ["N", "2e", 0.6291, 0.25, 0.1129], ["N", "2e", 0.783, 0.25, 0.759]], "relaxed_in": "r²SCAN", "starting_structure": "a calculated one from the Open Quantum Materials Database"}, "values": {"gap_slope_with_pressure_meV_per_GPa": -7.6, "gap_slope_with_log_volume_eV": 1.06, "least_direct_gap_slope_with_log_volume_eV": -1.9, "hydrostatic_bulk_modulus_GPa": 140}, "ground_state": {"method": "r²SCAN", "program": "dft", "energy_above_hull_meV_per_atom": 4, "band_gap_eV": 1.84, "band_gap_with_spin_orbit_eV": 1.85, "magnetic_order": "none"}, "notes_on_the_results": {"notes": ["With 2% less and more volume (steps of 0.02 in ln V), and the shape and atoms relaxed, the pressure changes by +2.90 and −2.71 GPa, which is a bulk modulus of 140 GPa. Each 1% of volume changes a by 0.45%, b by 0.21% and c by 0.33%, and the angles too.", "The r²SCAN gap changes by −19 meV when squeezed and by +24 meV when stretched, so dE/d ln V is 1.06 eV and dE/dP is −7.6 meV per GPa.", "The least direct gap changes by +38 meV when squeezed and by −38 meV when stretched, so its dE/d ln V is −1.90 eV and its dE/dP is 13.5 meV per GPa."]}, "run_times": {"this_property": ["r²SCAN relaxation in a fixed cell, 9 runs (10 atoms, 280 k-points): from 8 s (1 step) to 18 s (6 steps) on 16 vCPUs (AMD EPYC), summing to 1.8 min.", "r²SCAN single point with band energies, 3 runs (10 atoms, 72 k-points, bands at 82 k-points): 13 to 14 s each on 4 vCPUs (AMD EPYC), summing to 41 s.", "Together these used 32 vCPU-minutes."]}}